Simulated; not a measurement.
{"formula": "Co(IO3)2", "space_group": "P2_1", "property": "electric field gradients and quadrupole couplings", "method": {"name": "r²SCAN", "program": "dft", "known_error": "In our tests on 74 crystals, none a known magnet or with a U, 83 quadrupole couplings lay typically 10% from the measured ones, but small ones can be far off, and in four salts with nearly degenerate d orbitals Fe's Mössbauer splittings were mostly 1.6 to 3 times too large."}, "notes": ["The gradients are for atoms at rest. Vzz is the tensor's principal value of largest size. A coupling is the size of eQVzz/h, for the isotope's tabulated quadrupole moment Q (Stone, IAEA, INDC(NDS)-0833, 2021). A site's number counts its element's sites in the structure's order.", "Spin–orbit coupling is left out, which can move the gradients at and beside I. In our tests it moved some heavy elements' by next to nothing, and Bi's in Bi₂Se₃ by over half.", "The gradients are those of the magnetic state, whose order, uneven filling of the orbitals or slight distortion can give a site a gradient or an asymmetry that the structure's symmetry forbids. Where it makes a site's atoms differ, the largest is given. An NQR line leaves out the hyperfine field of that order, which would split it.", "The remaining notes are on the crystal's structure and ground state.", "r²SCAN can choose the wrong magnetic order, or give one to a crystal that really has none."], "caution": "The crystal's structure or ground state is in some doubt; see the notes after the results.", "values": {"sites": {"Co": {"Vzz_1e21_V_per_m2": 9.69, "asymmetry": 0.14, "isotope": "59Co", "quadrupole_coupling_size_MHz": 98.4, "highest_NQR_line_MHz": 21.0}, "I1": {"Vzz_1e21_V_per_m2": -53.4, "asymmetry": 0.1, "Vzz_axis": "at 57° to its shortest bond (to O)", "isotope": "127I", "quadrupole_coupling_size_MHz": 889, "highest_NQR_line_MHz": 266}, "I2": {"Vzz_1e21_V_per_m2": -53.7, "asymmetry": 0.1, "Vzz_axis": "at 58° to its shortest bond (to O)", "isotope": "127I", "quadrupole_coupling_size_MHz": 894, "highest_NQR_line_MHz": 268}, "O1": {"Vzz_1e21_V_per_m2": 13.6, "asymmetry": 0.32, "isotope": "17O", "quadrupole_coupling_size_MHz": 8.39, "highest_NQR_line_MHz": 2.47}, "O2": {"Vzz_1e21_V_per_m2": 14.4, "asymmetry": 0.4, "isotope": "17O", "quadrupole_coupling_size_MHz": 8.89, "highest_NQR_line_MHz": 2.59}, "O3": {"Vzz_1e21_V_per_m2": 14.2, "asymmetry": 0.3, "isotope": "17O", "quadrupole_coupling_size_MHz": 8.81, "highest_NQR_line_MHz": 2.6}, "O4": {"Vzz_1e21_V_per_m2": 14.3, "asymmetry": 0.27, "isotope": "17O", "quadrupole_coupling_size_MHz": 8.87, "highest_NQR_line_MHz": 2.63}, "O5": {"Vzz_1e21_V_per_m2": 15.0, "asymmetry": 0.28, "isotope": "17O", "quadrupole_coupling_size_MHz": 9.28, "highest_NQR_line_MHz": 2.74}, "O6": {"Vzz_1e21_V_per_m2": 14.2, "asymmetry": 0.27, "isotope": "17O", "quadrupole_coupling_size_MHz": 8.79, "highest_NQR_line_MHz": 2.6}}}, "structure": {"cell": {"a": 5.505, "b": 5.097, "c": 9.442, "beta": 90.24}, "sites": [["Co", "2a", 0.2333, 0, 0.246], ["I", "2a", 0.2613, 0.4339, 0.5677], ["I", "2a", 0.2678, 0.9118, 0.9009], ["O", "2a", 0.0164, 0.7681, 0.376], ["O", "2a", 0.088, 0.7144, 0.7772], ["O", "2a", 0.1489, 0.7866, 0.0678], ["O", "2a", 0.3384, 0.2192, 0.4198], ["O", "2a", 0.4491, 0.2245, 0.1047], ["O", "2a", 0.4663, 0.2817, 0.6964]], "relaxed_in": "r²SCAN", "starting_structure": "a calculated one from the Materials Project"}, "ground_state": {"method": "r²SCAN", "program": "dft", "energy_above_hull_meV_per_atom": 17, "magnetic_order": "ferromagnetic"}, "notes_on_the_results": {"notes": ["By Löwdin's projections, I1's p orbital along the axis of Vzz holds 1.14 electrons, and the two across it 0.84 each on average; I2's p orbital along the axis of Vzz holds 1.15 electrons, and the two across it 0.83 each on average. These counts move charge from anions to cations, so they compare only between sites with like neighbours, and to about 0.03 electron. In our tests such counts followed large changes of a gradient, but not always those of about 10%.", "The remaining notes are on the crystal's structure and ground state.", "Without a U, the gap in r²SCAN of a compound with moments on an open d shell can be several times too narrow."]}, "run_times": {"this_property": ["r²SCAN single point with electric field gradients (18 atoms, 192 k-points, spin-polarised): 1.8 min on 16 vCPUs (AMD EPYC).", "r²SCAN single point (18 atoms, 192 k-points, spin-polarised): 2.0 min on 16 vCPUs (AMD EPYC).", "Together these used 62 vCPU-minutes."]}}